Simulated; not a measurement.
{"formula": "MoPt2Si3", "space_group": "Pmc2_1", "property": "Seebeck coefficient against doping and temperature", "of": {"carriers": "electrons"}, "method": {"name": "Boltzmann equation at a constant relaxation time, on r²SCAN's bands with spin–orbit coupling", "program": "The DFT code and BoltzTraP2 26.3.1", "known_error": "In our tests on six undoped semimetals at 300 K, it had the wrong sign in four, and missed the measured coefficients by 9 to 177 μV/K. In later tests with the DFT code on ScAs and WSi₂, whose bands overlap by over 1 eV, it had the right signs, and missed their small coefficients by up to 7 μV/K. Our only test on a doped crystal whose bands overlap by over 0.1 eV in r²SCAN was Cu₃SbSe₄, which is really a semiconductor, and there it missed measured coefficients by up to 340 μV/K."}, "notes": ["Each mass is that of one parabolic band with as many electrons and the same conductivity or Seebeck coefficient. Those are of the electrons alone, and count the undoped crystal's own among them. The Seebeck mass is null where no such band was found.", "The values without an axis are for grains of all orientations side by side.", "While one sign of carrier conducts, the coefficient depends on how the relaxation time changes with energy, and not on its length. The second set of values has scattering in proportion to the density of states, which in doped crystals missed measurements by more, nearly always falling short, and sometimes had the wrong sign. Among undoped semimetals it had the measured sign in CoSi, NbP, NbAs, TaAs and ScAs, but on r²SCAN's bands not in Fe₂VAl.", "Doping only moves the Fermi level in the static crystal's bands, which is crude at 10²¹ per cm³. Phonon drag and polarons are left out, and whether the crystal can be so doped or so heated isn't calculated."], "caution": "Some of these results are doubtful; see the notes after them.", "values": {"seebeck_coefficient_microvolt_per_K": null}, "structure": {"cell": {"a": 3.486, "b": 9.205, "c": 5.501}, "sites": [["Mo", "2a", 0, 0.1051, 0], ["Pt", "2a", 0, 0.2148, 0.4988], ["Pt", "2b", 0.5, 0.4705, 0.5], ["Si", "2a", 0, 0.3729, 0.1553], ["Si", "2b", 0.5, 0.0649, 0.3277], ["Si", "2b", 0.5, 0.2783, 0.816]], "relaxed_in": "r²SCAN", "starting_structure": "a measured one from the Crystallography Open Database"}, "ground_state": {"method": "r²SCAN", "program": "dft", "energy_above_hull_meV_per_atom": 0, "magnetic_order": "none"}, "notes_on_the_results": {"notes": ["The interpolation misses further points by about 15 meV, which is more than our check allows. So the figures are only a guide, and aren't counted as this crystal's values.", "The undoped crystal's own electrons and holes change the coefficient by 10 μV/K or more up to 10²¹ per cm³ at 300 K, up to 10²¹ at 600 K and up to 10²¹ at 900 K, and the second set's often at heavier doping and lower temperature too. Those values, of which some even have their sign reversed, hang on the overlap, and on giving electrons and holes the same relaxation time.", "The bands have an overlap of 2.00 eV, against an overlap of 2.01 eV without spin–orbit coupling. A narrow gap or an overlap can change much with the method, and these results with it.", "Within 0.3 eV of their bottom, the conduction bands have minima at a point near k = (0.47, 0.21, 0.04) (2 valleys, with one spin). Here k is in the reciprocal axes of the conventional cell. Valleys with a barrier of under 15 meV between them count as one. Where the coupling parts the spins, a valley that is named for a point may lie beside it.", "BoltzTraP2 interpolated the bands from 806 k-points that symmetry leaves distinct, and misses further points in and around the overlap by about 15 meV.", "If the real crystal has a gap, even HSE06 may leave it too narrow or closed, since the structure was relaxed without one, which can move the bonds that set it.", "The undoped values hang on the overlap, and the coefficient above all on the assumption that electrons and holes have the same relaxation time.", "No doping that was calculated gives the coefficient the carriers' own sign, so they have no power factor."]}, "run_times": {"this_property": ["r²SCAN+SOC single point with band energies, 4 runs (12 atoms, 288 k-points): from 47 s (bands at 48 k-points) to 2.3 min (bands at 268 k-points) on 16 vCPUs (AMD EPYC), summing to 6.4 min.", "BoltzTraP2, band interpolation and Boltzmann transport (12 atoms, 28 bands, 806 irreducible k-points): 32 s on 4 vCPUs (Intel Xeon).", "BoltzTraP2, band interpolation and search for valleys (12 atoms, 28 bands, 806 irreducible k-points): 22 s on 4 vCPUs (Intel Xeon).", "Together these used 1.8 vCPU-hours."]}}